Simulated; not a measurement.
{"formula": "CdGa2I6", "space_group": "R3", "property": "orbital make-up of the electronic states", "method": {"name": "r²SCAN+rVV10, with Löwdin's projections of the states", "program": "our DFT code", "known_error": "In our tests on 61 crystals, our DFT code and VASP agreed within 0.05 eV on a centre and 1 point on a share nine times in ten, but another choice of orbitals often changes a share by 10 to 60% of itself, and typically moves a centre by 0.1 eV, or by 0.3 for an early metal's d and 0.7 for a metal's p."}, "notes": ["Our DFT code projects the states on free atoms' orbitals, made orthogonal by Löwdin's method, and our own script averages over energy, so counts and shares are approximate.", "A shell's centre is the mean energy of the middle 80% of its filled states, over all its element's atoms, and its marks are the means around their 10% and 90% points. Its count includes its share of the bonds, so a formally empty shell has one too.", "In our tests against measurement (in arXiv:1505.05245 and arXiv:2007.11150), r²SCAN put the d states of Zn and Cd 1.6 to 3.2 eV too high.", "Energies are from the valence-band top, and states are counted down to −17 eV. A shell may have gaps between its marks, so its centre is a mean and needn't be a level. Weight in a distant band can pull a mark far out, and the centre too.", "The shares of the highest filled and the lowest empty state are means over any states that are degenerate with them. Those within 0.3 eV can differ, since a flatter band nearby can outweigh that state.", "These states are calculated without spin–orbit coupling, which would split I 5p.", "The remaining notes are on the crystal's structure and ground state.", "The gap of a halide in r²SCAN+rVV10 is typically 25 to 35% too narrow, by our tests."], "caution": "Some of these results are doubtful; see the notes after them.", "values": {"filled_shells": {"Cd 4d": {"electrons_per_atom": 10.0, "centre_eV": -8.32, "lower_mark_eV": -8.4, "upper_mark_eV": -8.3}, "Ga 4s": {"electrons_per_atom": 1.1, "centre_eV": -6.46, "lower_mark_eV": -12.3, "upper_mark_eV": -2.5}, "Ga 4p": {"electrons_per_atom": 1.9, "centre_eV": null, "lower_mark_eV": null, "upper_mark_eV": -0.8}, "I 5p": {"electrons_per_atom": 5.3, "centre_eV": -1.95, "lower_mark_eV": -4.0, "upper_mark_eV": -0.7}}, "shares_within_0.3_eV_of_the_valence_band_top_percent": {"I 5p": 72, "Ga 4p": 17, "Ga 4s": 8, "the rest": 3}, "shares_within_0.3_eV_of_the_conduction_band_bottom_percent": {"I 5p": 29, "Ga 4p": 5, "Ga 4s": 5, "the rest": 62}, "shares_of_the_highest_filled_state_percent": {"I 5p": 75, "Ga 4p": 14, "Ga 4s": 8, "the rest": 2}, "shares_of_the_lowest_empty_state_percent": {"I 5p": 23, "Ga 4p": 7, "Ga 4s": 5, "the rest": 64}}, "structure": {"cell": {"a": 7.231, "c": 22.468}, "sites": [["Cd", "3a", 0, 0, 0], ["Ga", "3a", 0, 0, 0.2802], ["Ga", "3a", 0, 0, 0.3852], ["I", "9b", -0.0042, 0.6781, 0.9115], ["I", "9b", -0.0021, 0.3189, 0.0884]], "relaxed_in": "r²SCAN+rVV10", "starting_structure": "a guess, made by putting other elements into another crystal's structure, and relaxing or resizing it with learned potentials"}, "ground_state": {"method": "r²SCAN+rVV10", "program": "our DFT code", "energy_above_hull_meV_per_atom": 0, "magnetic_order": "none"}, "notes_on_the_results": {"notes": ["Part of Ga 4p lies far down, among the s bands, which pull its lower mark down to −12.3 eV, and can pull its centre too, which comes out at −4.59 eV, so neither is given as a value.", "The rest of the states lies in shells that aren't named, such as most elements' outer s, or in no orbital, as between the atoms. At the conduction-band bottom it is so large that the named shells are a poor description. Most metals' empty p shells aren't projected on, so their neighbours' counts and shares take in part of that weight."]}, "run_times": {"this_property": ["Our DFT code, r²SCAN+rVV10 single point with density of states (9 atoms, 4×4×4 k-mesh, 9×9×9 k-mesh for the density of states): 29 s on 16 vCPUs (AMD EPYC)."]}}